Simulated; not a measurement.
{"series": "Capture at the levels of Cr_Al in rhombohedral LaAlO₃", "what_changes": "the charge", "about": "These values are gathered from the members' own records, and the series may have further members that aren't given here. A pair of members is compared in the methods that have both. The methods disagree on it if two put it in opposite orders, each by more than any stated margin, and it's otherwise too close to tell if one is within that margin. Signs are counted likewise. A percentage is null where the mean size is within the margin. Agreement between methods doesn't show that they're right.", "quantities": [{"quantity": "the level above the valence band, in eV", "methods_and_checks": ["DFT, in supercells of 120 to 224 sites, with the screened hybrid HSE06, r²SCAN with 1/ε∞ of exact exchange (DD-r²SCAN), the middle-range hybrid HISS and plain r²SCAN. Each has its own band edges and its own curves, along the line between the two charges' minima. A small v is a vacancy. HSE06's levels passed their lab check, missing 55 measured ones, mostly in Si, Ge and GaN, by 0.13 eV on average (10% of the gap), while HISS's and r²SCAN's failed it. HSE06's differences within a host missed by 0.14 eV, nearly their own mean size, its only three in oxides were about 0.4 eV too shallow, and no gate oxide or silicon nitride was checked."], "members": [{"member": "(+2/+1)", "note": "Its own record has further notes.", "HSE06": 0.43, "DD-r²SCAN": 0.58, "HISS": 0.41, "r²SCAN": 0.28}, {"member": "(+1/0)", "HSE06": 1.42, "DD-r²SCAN": 1.6, "HISS": 1.58, "r²SCAN": 1.07}], "agreement": {"margin": 0.03, "all methods": {"on_each_member's_sign": {"agree": 2, "disagree": 0}, "on_each_pair's_order": {"agree": 1, "disagree": 0}}, "DD-r²SCAN against HSE06": {"on_each_member's_sign": {"agree": 2, "disagree": 0}, "on_each_pair's_order": {"agree": 1, "disagree": 0}, "mean_difference": 0.165, "mean_absolute_difference_as_percent_of_the_mean_size": 17.8, "mean_absolute_difference_in_changes_between_members_as_percent_of_their_mean_size": 3.0}, "HISS against HSE06": {"on_each_member's_sign": {"agree": 2, "disagree": 0}, "on_each_pair's_order": {"agree": 1, "disagree": 0}, "mean_difference": 0.07, "mean_absolute_difference_as_percent_of_the_mean_size": 9.7, "mean_absolute_difference_in_changes_between_members_as_percent_of_their_mean_size": 18.2}, "r²SCAN against HSE06": {"on_each_member's_sign": {"agree": 2, "disagree": 0}, "on_each_pair's_order": {"agree": 1, "disagree": 0}, "mean_difference": -0.25, "mean_absolute_difference_as_percent_of_the_mean_size": 27.0, "mean_absolute_difference_in_changes_between_members_as_percent_of_their_mean_size": 20.2}}}, {"quantity": "the mean of the two charges' relaxation energies, in eV", "methods_and_checks": ["DFT, in supercells of 120 to 224 sites, with the screened hybrid HSE06, r²SCAN with 1/ε∞ of exact exchange (DD-r²SCAN), the middle-range hybrid HISS and plain r²SCAN. Each has its own band edges and its own curves, along the line between the two charges' minima. A small v is a vacancy. These missed their lab check: 20 in HSE06, mostly in GaN, were too large by 0.17 eV on average (53% of their mean), as an offset and not a factor, though changes within a host were good to 28%."], "members": [{"member": "(+2/+1)", "note": "Its own record has further notes.", "HSE06": 0.86, "DD-r²SCAN": 0.9, "HISS": 0.97, "r²SCAN": 0.71}, {"member": "(+1/0)", "HSE06": 0.97, "DD-r²SCAN": 1.02, "HISS": 1.08, "r²SCAN": 0.86}], "agreement": {"margin": 0.03, "all methods": {"on_each_member's_sign": {"agree": 2, "disagree": 0}, "on_each_pair's_order": {"agree": 1, "disagree": 0}}, "DD-r²SCAN against HSE06": {"on_each_member's_sign": {"agree": 2, "disagree": 0}, "on_each_pair's_order": {"agree": 1, "disagree": 0}, "mean_difference": 0.045, "mean_absolute_difference_as_percent_of_the_mean_size": 4.9, "mean_absolute_difference_in_changes_between_members_as_percent_of_their_mean_size": 9.1}, "HISS against HSE06": {"on_each_member's_sign": {"agree": 2, "disagree": 0}, "on_each_pair's_order": {"agree": 1, "disagree": 0}, "mean_difference": 0.11, "mean_absolute_difference_as_percent_of_the_mean_size": 12.0, "mean_absolute_difference_in_changes_between_members_as_percent_of_their_mean_size": 0.0}, "r²SCAN against HSE06": {"on_each_member's_sign": {"agree": 2, "disagree": 0}, "on_each_pair's_order": {"agree": 1, "disagree": 0}, "mean_difference": -0.13, "mean_absolute_difference_as_percent_of_the_mean_size": 14.2, "mean_absolute_difference_in_changes_between_members_as_percent_of_their_mean_size": 36.4}}}, {"quantity": "the classical barrier to capturing a hole, in eV, where the level is in the gap and the curves give one under 2.5", "methods_and_checks": ["DFT, in supercells of 120 to 224 sites, with the screened hybrid HSE06, r²SCAN with 1/ε∞ of exact exchange (DD-r²SCAN), the middle-range hybrid HISS and plain r²SCAN. Each has its own band edges and its own curves, along the line between the two charges' minima. A small v is a vacancy. These missed their lab check: half of 16 in HSE06 were 0.12 to 2.3 eV where the measured activation energy is under 0.09, so a high one doesn't show that the real capture is slow."], "members": [{"member": "(+2/+1)", "note": "Its own record has further notes.", "HSE06": 0.05, "DD-r²SCAN": 0.03, "HISS": 0.08, "r²SCAN": 0.06}, {"member": "(+1/0)", "note": "DD-r²SCAN's, HISS's and r²SCAN's rest on an extended curve.", "HSE06": 0.07, "DD-r²SCAN": 0.08, "HISS": 0.06, "r²SCAN": 0.01}], "agreement": {"margin": 0.03, "all methods": {"on_each_member's_sign": {"agree": 0, "disagree": 0, "too_close_to_tell": 2}, "on_each_pair's_order": {"agree": 0, "disagree": 1}}, "DD-r²SCAN against HSE06": {"on_each_member's_sign": {"agree": 1, "disagree": 0, "too_close_to_tell": 1}, "on_each_pair's_order": {"agree": 0, "disagree": 0, "too_close_to_tell": 1}, "mean_difference": -0.005, "mean_absolute_difference_as_percent_of_the_mean_size": 25.0, "mean_absolute_difference_in_changes_between_members_as_percent_of_their_mean_size": null}, "HISS against HSE06": {"on_each_member's_sign": {"agree": 2, "disagree": 0}, "on_each_pair's_order": {"agree": 0, "disagree": 0, "too_close_to_tell": 1}, "mean_difference": 0.01, "mean_absolute_difference_as_percent_of_the_mean_size": 33.3, "mean_absolute_difference_in_changes_between_members_as_percent_of_their_mean_size": null}, "r²SCAN against HSE06": {"on_each_member's_sign": {"agree": 1, "disagree": 0, "too_close_to_tell": 1}, "on_each_pair's_order": {"agree": 0, "disagree": 0, "too_close_to_tell": 1}, "mean_difference": -0.025, "mean_absolute_difference_as_percent_of_the_mean_size": 58.3, "mean_absolute_difference_in_changes_between_members_as_percent_of_their_mean_size": null}}}]}